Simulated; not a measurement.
{"formula": "Rb6Au3O", "space_group": "R-3", "property": "Mössbauer parameters", "of": {"nucleus": "197Au"}, "method": {"name": "r²SCAN", "program": "dft", "known_error": "Those of linear gold(I) were 11 to 38% too small, and those of square-planar gold(III) up to 1.9 mm/s off, most of all where the measured one is near zero."}, "notes": ["Spin–orbit coupling is left out, which can move the gradients at and beside Au. In our tests it moved some heavy elements' by next to nothing, and Bi's in Bi₂Se₃ by over half.", "The line was fitted to shifts from −1.47 to +2.45 mm/s, so one outside that range may be further off."], "structure": {"cell": {"a": 14.156, "c": 14.533}, "sites": [["Rb", "18f", 0.0263, 0.1805, 0.4051], ["Rb", "18f", 0.0483, 0.1823, 0.8949], ["Au", "18f", 0.044, 0.2817, 0.6693], ["O", "3a", 0, 0, 0], ["O", "3b", 0, 0, 0.5]], "relaxed_in": "r²SCAN", "starting_structure": "a calculated one from the Alexandria database"}, "values": {"sites": {"Au": {"isomer_shift_mm_per_s": null, "quadrupole_splitting_mm_per_s": -0.3, "Vzz_1e21_V_per_m2": -2.78, "asymmetry": 0.4, "Vzz_axis": "at 81° to its shortest bond (to Rb)"}}}, "ground_state": {"method": "r²SCAN", "program": "dft", "energy_above_hull_meV_per_atom": 50, "magnetic_order": "none"}, "notes_on_the_results": {"notes": ["The parameters are for atoms at rest. Velocities are for the γ ray of 77.3 keV. The splitting has the sign of eQVzz, for the ground level's tabulated quadrupole moment Q of +547 mb (Stone, IAEA, INDC(NDS)-0833, 2021).", "At Au the isomer shift comes out as +8.03 mm/s.", "At Au, a coarser mesh of k-points changes the quadrupole splitting by 0.02 mm/s.", "By Löwdin's projections in the DFT code, Au's d orbitals hold 9.96 electrons, and dxy + dx²−y² − (dxz + dyz)/2 − dz² is 0.00, with z along the axis of Vzz. These counts move charge from anions to cations, so they compare only between sites with like neighbours, and to about 0.03 electron. A positive imbalance makes Vzz more positive, but uneven p orbitals, which aren't counted, often outweigh it.", "The isomer shift is against a source in Pt, from the density at the nucleus by a straight line that is fitted to the measured shifts of 12 sites. It misses those by nearly a fifth of their range, so the shift isn't given as a value."]}, "run_times": {"this_property": ["r²SCAN single point with electric field gradients (20 atoms, 250 k-points): 94 s on 16 vCPUs (Intel Xeon).", "r²SCAN single point with electric field gradients on a coarser k-mesh as a check (20 atoms, 128 k-points): 2.4 min on 4 vCPUs (Intel Xeon).", "r²SCAN single point (20 atoms, 128 k-points): 43 s on 16 vCPUs (Intel Xeon).", "Together these used 46 vCPU-minutes."]}}